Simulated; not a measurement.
{"formula": "CaMn(SeO4)2", "space_group": "I-4m2", "property": "altermagnetism and spin splitting", "method": {"name": "r²SCAN+U (U = 1.7 eV on Mn)", "program": "dft", "known_error": "Its classing of a given order agreed with a second analysis for all 137 antiferromagnets in our tests, so it is as sure as the calculated order and structure."}, "notes": ["These values belong to the calculated collinear order, which may well not be the real one, and another order would have others.", "The remaining notes are on the crystal's structure and ground state.", "In our tests on oxides of divalent Mn or Ni, the gap in r²SCAN with a U was mostly too narrow, by up to 1.8 eV.", "r²SCAN+U can choose the wrong magnetic order, or give one to a crystal that really has none."], "values": {"is_altermagnet": false, "largest_spin_moment_within_a_sphere_μB": 4.44}, "structure": {"cell": {"a": 7.098, "c": 6.198}, "sites": [["Ca", "2a", 0, 0, 0], ["Mn", "2c", 0, 0.5, 0.25], ["Se", "2b", 0, 0, 0.5], ["Se", "2d", 0, 0.5, 0.75], ["O", "8i", 0.1825, 0, 0.6647], ["O", "8i", 0.3224, 0, 0.0802]], "relaxed_in": "r²SCAN+U (U = 1.7 eV on Mn)", "starting_structure": "a calculated one from the Alexandria database"}, "ground_state": {"method": "r²SCAN+U", "program": "dft", "energy_above_hull_meV_per_atom": 65, "magnetic_order": "antiferromagnetic"}, "notes_on_the_results": {"notes": ["In the calculated order, spins are opposed in half of the Mn–Mn pairs at 5.90 Å and in none at 6.20 Å. The real crystal's pattern can be another.", "It isn't an altermagnet, since a translation takes one spin's atoms to the other's, which makes the two spins' bands the same at every k-point. None of the orders that were searched is one."]}}